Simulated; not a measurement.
{"formula": "ZnP3O9", "space_group": "Cc", "property": "magnetic ground state among collinear orders", "method": {"name": "r²SCAN", "program": "dft", "known_error": "On oxides and halides that come out as metals without a U in our tests, it told rightly whether a magnet has a net moment or is an antiferromagnet in 25 of 44, and gave moments to 32 of 38 that have no magnetic order. Its competing phases and elements may have used any of our builds. Put on one zero, their energies agreed within 0.13 meV per atom in nine of ten, but about one magnetic run in fifty ended in another state."}, "notes": ["The moments are spins alone, and a site's is that within a sphere whose radius is about 0.4 of its atom's shortest bond.", "A label such as O1 counts that element's sites, in the structure's order.", "r²SCAN can give a metal moments that are too large, or that the real one lacks, and can choose the wrong order."], "caution": "Some of these results are doubtful; see the notes after them.", "structure": {"cell": {"a": 13.198, "b": 6.543, "c": 9.442, "beta": 127.51}, "sites": [["Zn", "4a", 0, 0.2331, 0], ["P", "4a", 0.1394, 0.4147, 0.825], ["P", "4a", 0.2567, 0.0624, 0.7701], ["P", "4a", 0.3579, 0.3951, 0.6727], ["O", "4a", 0.0363, 0.3422, 0.8331], ["O", "4a", 0.096, 0.4877, 0.1527], ["O", "4a", 0.1347, 0.0073, 0.1012], ["O", "4a", 0.2273, 0.4248, 0.4787], ["O", "4a", 0.2359, 0.2346, 0.8709], ["O", "4a", 0.3379, 0.1748, 0.7206], ["O", "4a", 0.3402, 0.0935, 0.4083], ["O", "4a", 0.3644, 0.4504, 0.2943], ["O", "4a", 0.4698, 0.3875, 0.6708]], "relaxed_in": "r²SCAN", "starting_structure": "a calculated one from the Alexandria database"}, "values": {"magnetic_order": "ferromagnetic", "kind_of_order_is_decided_in_this_method": true, "net_moment_μB_per_formula_unit": 1.0, "magnetisation_T": 0.072, "site_moments_μB": {"Zn": 0.08, "O1": 0.09, "O2": 0.16, "O3": 0.07, "O4": 0.03, "O7": 0.1, "O8": 0.13, "O9": 0.1}, "spin_polarisation_at_fermi_level_percent": -100, "whole_band_gap_of_the_insulating_spin_eV": 6.36, "list_of_orders": [{"order": "parallel spins", "energy_meV_per_magnetic_atom": 0}, {"order": "spins opposed in none of the O2–O2 pairs at 4.72 Å and half at 6.13 Å (0.2 μB on only half of the O)", "energy_meV_per_magnetic_atom": 25}, {"order": "spins opposed in half of the O2–O2 pairs at 4.72 Å and half at 6.13 Å (0.2 μB on only half of the O)", "energy_meV_per_magnetic_atom": 46}, {"order": "no moments", "energy_meV_per_magnetic_atom": 82}]}, "ground_state": {"method": "r²SCAN", "program": "dft", "energy_above_hull_meV_per_atom": 98}, "notes_on_the_results": {"notes": ["By their coarse meshes of k-points, the list's energies can be several meV off.", "The polarisation is averaged over about 0.1 eV, and is negative since it favours the minority spin.", "This is the lowest state found from nine collinear starts. The list's distances and energies, per Zn, are from rougher runs with fewer k-points, on the structure relaxed from parallel spins. With the two compared states relaxed and with the full k-points, the best other state lies 17.7 meV per Zn higher.", "The best other state has relaxed into a structure that differs from the ground state's by a strain of up to 1.3% and shifts of up to 0.12 Å. A start with parallel spins that is relaxed from there reaches no clearly lower form.", "The ground state's Fermi level lies about 0.3 eV below a gap of about 5.8 eV, with 2 holes between them for every 26 atoms. It is a half-metal, with its gap in the majority spin. The crystal's carriers and moments are those of holes in its anions' p bands. A functional without exact exchange spreads such holes too far, and so can a hybrid on the same symmetric structure. A real crystal would probably trap them, on single anions or in bonds between two, and not be a magnetic metal."]}}